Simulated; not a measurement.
{"formula": "K3Nb2AsSe11", "space_group": "Cc", "property": "the gap in a hybrid whose exact exchange follows the crystal's screening at every distance", "method": {"name": "a range-separated dielectric-dependent hybrid, starting from the crystal as relaxed in r²SCAN+rVV10", "program": "dft", "run_in": "DD-RSH-CAM with spin–orbit coupling", "in_general": "DD-RSH-CAM (Chen et al., 2018, Phys. Rev. Materials 2, 073803) has full exact exchange at short range, and at long range a share 1/ε∞, by r²SCAN. Elements beyond Ni bring spin–orbit coupling, except beside some lanthanides. Zero-point motion is omitted. On 37 semiconductors without O or Cu, at measured cells, its mean error was 0.16 eV, and plain HSE06's 0.22. Many oxides' gaps are 0.5 to 1 eV too wide. The DFT code gives the permittivity, the screening and the levels. Our own scripts fit the range, and find the band edges, taking levels between the k-mesh's points from a like hybrid of shorter range.", "caveats": ["Where a band edge is made of d levels whose shell isn't full, DD-RSH-CAM's gap can be far too wide: by 1 to 3 eV in the monoxides from MnO to NiO (Liu et al., 2020, J. Phys.: Condens. Matter 32, 015502). In our tests it is 0.7 eV too wide in TiO₂, whose shell is empty, and in LiCoO₂, whose cobalt has no moment, it is 6.5 eV where HSE06 gives 4.2."]}, "notes": ["Where a band edge is made of d levels whose shell isn't full, DD-RSH-CAM's gap can be far too wide: by 1 to 3 eV in the monoxides from MnO to NiO (Liu et al., 2020, J. Phys.: Condens. Matter 32, 015502). In our tests it is 0.7 eV too wide in TiO₂, whose shell is empty, and in LiCoO₂, whose cobalt has no moment, it is 6.5 eV where HSE06 gives 4.2."], "caution": "Some of these results are doubtful; see the notes after them.", "values": {"band_gap_by_DD-RSH-CAM_in_eV": 2.22, "excess_of_the_least_direct_gap_over_the_band_gap_by_DD-RSH-CAM_in_eV": 0.05, "electronic_permittivity_by_r²SCAN": 7.02, "inverse_range_of_the_screening_in_Å⁻¹": 1.18}, "structure": {"cell": {"a": 14.928, "b": 12.868, "c": 9.944, "beta": 100.68}, "sites": [["K", "4a", 0, 0.0687, 0], ["K", "4a", 0.1174, 0.4192, 0.7527], ["K", "4a", 0.2453, 0.0758, 0.6643], ["Nb", "4a", 0.1996, 0.2265, 0.2715], ["Nb", "4a", 0.3851, 0.2927, 0.0865], ["As", "4a", 0.4619, 0.1501, 0.8164], ["Se", "4a", 0.0391, 0.1704, 0.6717], ["Se", "4a", 0.0881, 0.3115, 0.0707], ["Se", "4a", 0.1184, 0.3494, 0.4265], ["Se", "4a", 0.127, 0.0751, 0.3305], ["Se", "4a", 0.2031, 0.2017, 0.0107], ["Se", "4a", 0.2995, 0.4658, 0.0251], ["Se", "4a", 0.3088, 0.4064, 0.2503], ["Se", "4a", 0.3334, 0.2465, 0.4824], ["Se", "4a", 0.3695, 0.1548, 0.293], ["Se", "4a", 0.393, 0.3168, 0.8251], ["Se", "4a", 0.3957, 0.0916, 0.0096]], "relaxed_in": "r²SCAN+rVV10", "starting_structure": "a measured one from the Crystallography Open Database"}, "notes_on_the_results": {"notes": ["The DFT code calculated the crystal as relaxed in r²SCAN+rVV10, with no atom moved, and made its orbitals self-consistent in the dielectric-dependent hybrid DD-RSH-CAM. Here its share of exact exchange falls from 100% at short range to 14.2% at long range, and the rest is PBE's. The share is half way down when two electrons are 0.40 Å apart.", "The share at long range is the inverse of the electronic permittivity, which by perturbation theory in r²SCAN is 7.02, the mean of the principal values 5.76, 6.12 and 9.19. One share is a rough description of screening that differs so much by direction.", "The inverse range, μ = 1.18 Å⁻¹, is fitted to the screening, as calculated at 2102 wavevectors in the random-phase approximation on r²SCAN's bands.", "Band gap in DD-RSH-CAM, with spin–orbit coupling: 2.22 eV, indirect, from a point near k = (0.41, 0, 0.27) to a point near k = (0.88, 0.04, −0.54). At their nearest, the two edges' k-points lie 0.25 Å⁻¹ apart. The least direct gap is 2.27 eV, at a point near k = (0.76, 0.06, −0.59). Without the coupling the band gap is 2.25 eV. The change that the coupling makes was found on a coarser k-mesh. Here k is in the reciprocal axes of the conventional cell."]}, "run_times": {"this_calculation": ["r²SCAN DFPT permittivity and Born charges with their ground state (34 atoms, 32 k-points, further k-points of its own for the field's response): 4.1 min on 16 vCPUs (AMD EPYC).", "RPA@r²SCAN dielectric matrix at one q-point with its ground state (34 atoms, 1 k-point, 3,915 empty bands, 100 eV screening cutoff): 2.8 min on 16 vCPUs (AMD EPYC).", "DD-RSH-CAM single point, 2 runs (34 atoms): 91 s (4 k-points) and 4.5 min (9 k-points) on 32 vCPUs (AMD EPYC).", "DD-RSH-CAM's screened stand-in single point with band energies, 2 runs (34 atoms): 7.2 min (4 k-points, bands at 7 k-points) and 7.7 min (9 k-points, bands at 9 k-points) on 32 vCPUs.", "r²SCAN+SOC single point with band energies (34 atoms, 9 k-points, with a search for the band edges over many further k-points): 2.2 min on 16 vCPUs (Intel Xeon).", "DD-RSH-CAM+SOC single point (34 atoms, 4 k-points): 33 min on 32 vCPUs (Intel Xeon).", "DD-RSH-CAM's screened stand-in+SOC single point with band energies (34 atoms, 4 k-points, bands at 5 k-points): 32 min on 32 vCPUs (AMD EPYC).", "Together these used 48 vCPU-hours."]}}